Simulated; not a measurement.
{"formula": "Bi2CrS4", "space_group": "C2/m", "property": "phonon spectrum", "method": {"name": "harmonic phonons by finite displacements in r²SCAN", "program": "Our DFT code for the forces and phonopy 4.13 for the interpolation, with our own scripts for the force constants and sums", "known_error": "In our tests of r²SCAN, 11 of 136 crystals with a measured structure had an imaginary mode, and in 7 crystals whose lowest mode was at 20i to 73i cm⁻¹, VASP's lay within 9 cm⁻¹ of it."}, "notes": ["The force constants are from frozen waves at 6 distinct wavevectors, on a superlattice that is at least 7 Å across.", "The electrons are smeared by 0.15 eV, which weakens any anomaly that comes from the Fermi surface.", "The zone's boundary is listed only where a wave doubles the cell.", "The k-points can move a metal's low modes far: in our tests a denser mesh raised one by half in one metal, and made a large imaginary one real in another.", "The dispersion's lines are in the reciprocal axes of the conventional cell, and run from Γ up to the wave that doubles the primitive cell. A point with * is interpolated, which is least sure for the lowest branches, and can make a real mode imaginary. On a superlattice under 10 Å across, a low mode with * can be off by half or more, as one was in our test of HfVGe.", "A negative frequency is an imaginary one.", "Wavevectors q are in the reciprocal axes of the conventional cell.", "The vibrations are calculated without spin–orbit coupling, which can shift them with such heavy atoms.", "The remaining notes are on the crystal's structure and ground state.", "r²SCAN can give a metal moments that are too large, or that the real one lacks, and can choose the wrong order."], "caution": "Some of these results are doubtful; see the notes after them.", "values": {"has_imaginary_modes": true, "most_imaginary_frequency_cm-1": -133, "most_imaginary_at": "q = (1, 0, 0)", "highest_frequency_cm-1": 323, "optical_frequencies_at_gamma_cm-1": [8, 9, 28, 34, 51, 55, 74, 82, 83, 84, 86, 91, 97, 111, 137, 159, 162, 167, 174, 177, 180, 195, 204, 206, 212, 218, 223, 223, 233, 235, 245, 246, 258, 259, 268, 281, 282, 294, 322], "frequencies_at_zone_boundary_cm-1": {"q = (1, 0, 0)": [-133, -103, 32, 33, 37, 40, 42, 43, 47, 48, 74, 75, 78, 81, 107, 113, 118, 119, 156, 160, 177, 181, 188, 191, 193, 202, 204, 210, 213, 215, 222, 225, 235, 239, 259, 260, 265, 273, 283, 289, 293, 320], "q = (1, 0, 1/2)": [-128, -108, 33, 33, 34, 36, 42, 47, 48, 50, 67, 70, 79, 87, 106, 113, 119, 119, 156, 159, 178, 178, 190, 192, 196, 201, 205, 208, 214, 217, 218, 222, 235, 248, 260, 267, 269, 273, 276, 276, 299, 319], "q = (0, 0, 1/2)": [-14, -10, 21, 22, 22, 28, 29, 35, 68, 70, 82, 84, 84, 85, 86, 111, 118, 137, 159, 163, 167, 174, 177, 180, 196, 204, 206, 212, 219, 223, 227, 228, 232, 244, 245, 260, 265, 267, 279, 290, 292, 323], "q = (1/2, 1/2, 0)": [38, 46, 49, 52, 55, 57, 59, 68, 72, 82, 83, 86, 98, 102, 102, 107, 143, 145, 154, 155, 158, 174, 179, 179, 200, 208, 212, 220, 222, 223, 224, 231, 233, 241, 247, 255, 255, 271, 276, 279, 279, 316], "q = (1/2, 1/2, 1/2)": [39, 46, 48, 53, 55, 56, 63, 67, 74, 76, 84, 90, 98, 98, 104, 108, 143, 145, 153, 155, 159, 174, 175, 182, 202, 206, 211, 220, 220, 223, 228, 233, 233, 243, 246, 249, 259, 272, 274, 275, 282, 316]}, "dispersion_cm-1": {"(ζ, 0, 0)": {"ζ = 0": [0, 0, 0, 8, 9, 28, 34, 51, 55, 74, 82, 83, 83, 86, 91, 97, 111, 137, 159, 162, 167, 174, 177, 180, 195, 204, 206, 212, 218, 223, 223, 233, 235, 245, 246, 258, 259, 268, 281, 282, 294, 322], "ζ = 1/2*": [-77, -48, 23, 25, 32, 32, 39, 41, 48, 51, 65, 67, 83, 87, 108, 114, 117, 121, 151, 161, 164, 168, 182, 188, 194, 204, 208, 213, 217, 220, 222, 230, 230, 248, 250, 260, 269, 272, 278, 283, 297, 320], "ζ = 1": [-133, -103, 32, 33, 37, 40, 42, 43, 47, 48, 74, 75, 78, 81, 107, 113, 118, 119, 156, 160, 177, 181, 188, 191, 193, 202, 204, 210, 213, 215, 222, 225, 235, 239, 259, 260, 265, 273, 283, 289, 293, 320]}, "(0, ζ, 0)": {"ζ = 0": [0, 0, 0, 8, 9, 28, 34, 51, 55, 74, 82, 83, 83, 86, 91, 97, 111, 137, 159, 162, 167, 174, 177, 180, 195, 204, 206, 212, 218, 223, 223, 233, 235, 245, 246, 258, 259, 268, 281, 282, 294, 322], "ζ = 1/2*": [43, 46, 51, 53, 54, 58, 62, 64, 77, 85, 88, 90, 94, 96, 108, 116, 142, 145, 149, 151, 159, 168, 171, 186, 190, 203, 209, 217, 219, 227, 229, 232, 240, 242, 246, 253, 262, 269, 273, 274, 283, 316], "ζ = 1": [-133, -103, 32, 33, 37, 40, 42, 43, 47, 48, 74, 75, 78, 81, 107, 113, 118, 119, 156, 160, 177, 181, 188, 191, 193, 202, 204, 210, 213, 215, 222, 225, 235, 239, 259, 260, 265, 273, 283, 289, 293, 320]}, "(0, 0, ζ)": {"ζ = 0": [0, 0, 0, 8, 9, 28, 34, 51, 55, 74, 82, 83, 83, 86, 91, 97, 111, 137, 159, 162, 167, 174, 177, 180, 195, 204, 206, 212, 218, 223, 223, 233, 235, 245, 246, 258, 259, 268, 281, 282, 294, 322], "ζ = 1/4*": [-13, -3, 11, 16, 17, 29, 31, 44, 60, 74, 82, 83, 84, 85, 89, 104, 114, 137, 159, 162, 167, 174, 177, 180, 196, 204, 206, 212, 219, 223, 225, 229, 236, 244, 246, 260, 262, 268, 280, 285, 293, 323], "ζ = 11/24*": [-14, -10, 21, 21, 24, 28, 29, 36, 67, 71, 82, 83, 84, 85, 86, 111, 117, 137, 159, 163, 167, 174, 177, 180, 196, 204, 206, 212, 219, 223, 227, 228, 232, 244, 245, 260, 264, 267, 279, 290, 292, 323], "ζ = 1/2": [-14, -10, 21, 22, 22, 28, 29, 35, 68, 70, 82, 84, 84, 85, 86, 111, 118, 137, 159, 163, 167, 174, 177, 180, 196, 204, 206, 212, 219, 223, 227, 228, 232, 244, 245, 260, 265, 267, 279, 290, 292, 323]}}, "density_of_states": {"bin_width_cm-1": 20, "percent_of_modes": [1, 4, 10, 8, 8, 5, 3, 7, 6, 6, 10, 11, 6, 8, 3, 2, 0], "percent_imaginary": 1.5}, "mean_frequency_cm-1": null, "zero_point_energy_meV_per_atom": null, "vibrational_entropy_J_per_K_mol_atoms": null, "isochoric_heat_capacity_J_per_K_mol_atoms": null}, "structure": {"cell": {"a": 12.536, "b": 3.94, "c": 14.708, "beta": 115.11}, "sites": [["Bi", "4i", 0.2174, 0, 0.3697], ["Bi", "4i", 0.3484, 0, 0.1384], ["Cr", "2a", 0, 0, 0], ["Cr", "2c", 0, 0, 0.5], ["S", "4i", 0.0097, 0, 0.1672], ["S", "4i", 0.159, 0, 0.6708], ["S", "4i", 0.3459, 0, 0.959], ["S", "4i", 0.3983, 0, 0.5506]], "relaxed_in": "r²SCAN", "starting_structure": "a calculated one from the Open Quantum Materials Database"}, "ground_state": {"method": "r²SCAN", "program": "our DFT code", "energy_above_hull_meV_per_atom": 84, "magnetic_order": "ferromagnetic", "kind_of_order_is_decided_in_this_method": false}, "notes_on_the_results": {"notes": ["The imaginary modes weren't calculated again with more k-points, although too few can make one where the bands are steep.", "There are imaginary modes at 3 of the 6 wavevectors that were calculated. The lowest calculated mode is 133i cm⁻¹ at the zone-boundary point q = (1, 0, 0). It has 97% of its kinetic energy on S, and moves the atoms mostly along b. S moves furthest. So in r²SCAN the crystal would distort at 0 K, but that functional can invent such a mode in a magnetic metal. In our test it gave a stable ferromagnet (hcp Co) a mode of about 250i cm⁻¹ in two codes, where PBEsol has a real one at 266 cm⁻¹.", "The sums over the modes don't count as values, since they need every mode to be real. With every imaginary mode, which is 1.5% of all, taken as a real one of the same size, the sums over the zone give a mean frequency of 161 cm⁻¹, a zero-point energy of 29.9 meV per atom, and at 298 K an entropy of 36.8 and a heat capacity of 23.5 J/(K·mol of atoms). The lowest gap in the spectrum runs from 299 to 316 cm⁻¹.", "It's calculated as a metal, without LO–TO splitting, so if the real crystal has a gap, the top of each band of modes may be too low.", "The forces are those of its calculated ferromagnetic order at 0 K.", "The remaining notes are on the crystal's structure and ground state.", "The magnetic order is undecided, since the lowest states are too close to rank with confidence.", "The ground state's bands, in r²SCAN, touch or overlap only slightly, and that functional can close a real gap.", "Spin–orbit coupling takes the ground state's density of states at the Fermi level from 0.08 to 0.18 per eV per atom."]}, "run_times": {"this_property": ["Our DFT code, r²SCAN single point, 122 runs (spin-polarised): from 45 s (14 atoms, 168 k-points) to 4.2 min (28 atoms, 84 k-points) on 16 vCPUs (Intel Xeon), summing to 4.7 h.", "phonopy, phonon spectrum and thermal properties from given force constants (14 atoms): 2 s on 4 vCPUs (AMD EPYC).", "phonopy, phonon density of states from given force constants (14 atoms): 2 s on 4 vCPUs (AMD EPYC).", "phonopy, phonon dispersion from given force constants (14 atoms): 2 s on 4 vCPUs (AMD EPYC).", "Together these used 76 vCPU-hours."]}}